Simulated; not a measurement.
{"formula": "Ag2MgGeO4", "space_group": "I-4", "property": "point defect", "of": {"defect": "Li on Mg's site"}, "method": {"name": "HSE06 supercell at one k-point, with the atoms held where r²SCAN left them after a search in PBEsol, and corrected for its size", "program": "VASP 6.6.1, with our DFT code for the band gap and the permittivities, and pydefect 0.10.1 for the correction", "known_error": "Only two deep acceptors' levels were checked, which were 0.06 and 0.13 eV deeper than measured; it binds localised holes less deeply than our study in r²SCAN, by up to 2 eV in the widest gaps."}, "notes": ["Charges from +1 to −1 were calculated, in a supercell of 64 atoms whose images lie 10.1 Å apart. There, at one mean-value k-point, away from Γ, VASP relaxed ten defect structures with PBEsol, and then, with r²SCAN, the best at each charge that the defect held. A relaxation stops, often at its first step in the second functional, once it is predicted to gain under 4 meV more in the first or 8 meV in the second, and that gain is counted. One that runs out of steps may have up to 50 meV left. The size correction (after Kumagai and Oba) uses a static permittivity of 8.4 to 12.4 by axis.", "Only the nearest neighbours are listed, so longer bonds may be left out.", "The remaining notes are on the crystal's structure and ground state.", "r²SCAN puts Cu's and Ag's filled d levels too high, so such a compound's gap is typically 0.8 to 1.5 eV too narrow, and can close."], "structure": {"cell": {"a": 5.054, "c": 8.599}, "sites": [["Ag", "2a", 0, 0, 0], ["Ag", "2c", 0, 0.5, 0.25], ["Mg", "2b", 0, 0, 0.5], ["Ge", "2d", 0, 0.5, 0.75], ["O", "8g", 0.1624, 0.2665, 0.6324]], "relaxed_in": "r²SCAN", "starting_structure": "a calculated one from the Alexandria database"}, "values": {"host_band_gap_eV": 1.98, "stable_charges": [0, -1], "further_charges_may_be_stable": true, "transition_levels": [{"charges": "0/-1", "above_valence_band_eV": 0.62, "below_conduction_band_eV": 1.36}]}, "ground_state": {"method": "r²SCAN", "program": "our DFT code", "energy_above_hull_meV_per_atom": 42, "magnetic_order": "none"}, "notes_on_the_results": {"notes": ["VASP then ran HSE06 on two of the defect's structures and on the perfect cell, with the atoms held. Those are the states that were stable in r²SCAN or might become so, and the hybrid hasn't tested any other charge. The valence-band top is the perfect cell's highest level, moved by r²SCAN's step from its k-point to the true top, and the gap of 2.0 eV is HSE06's by our DFT code.", "As the Fermi level rises through the gap, the defect's charge goes from 0 to −1. (0/−1) lies 0.62 eV above the valence-band top and 1.36 eV below the conduction-band bottom. No positive state was found to be stable in the gap (but no starting structure put a second hole into the first one's distortion).", "Counting from the valence-band top, the study from r²SCAN's energies, in the same gap, has (0/−1) at 1.01 eV. That study's energy at a charge of 0 isn't plain r²SCAN's, whose self-interaction tends to spread a carrier. The trapped hole's energy is taken from its orbital, as calculated in the same structure without that carrier.", "At a charge of −1, it has 4 O at 1.91 Å, where Mg had 4 O at 1.95 Å. At a charge of 0, with one unpaired electron and 61% of the atoms' spin on one Ag and one O, it has 4 O at 1.90 to 2.00 Å, where Mg had 4 O at 1.95 Å.", "With self-interaction taken out, the study in r²SCAN traps a hole 1.01 eV from the valence-band top, at a charge of 0. Methods can differ by half an eV or more on such a carrier, even on one structure."]}, "run_times": {"this_property": ["Our DFT code, r²SCAN single point (8 atoms, 75 k-points): 3 s on 4 vCPUs (AMD EPYC 9R05).", "Our DFT code, HSE06 single point with band energies (8 atoms, 128 k-points, bands at 1 k-point): 35 s on 16 vCPUs (Intel Xeon).", "Our DFT code, r²SCAN single point with band energies (8 atoms, 6×6×6 k-mesh, bands at 4 k-points): 6 s on 4 vCPUs (Intel Xeon 6975P-C).", "Our DFT code, r²SCAN DFPT Γ-point phonons, permittivity and Born charges with their ground state (8 atoms, 6×6×6 k-mesh, further k-points of its own for the field's response): 1.9 min on 4 vCPUs (AMD EPYC 9R45).", "pydefect, finite-size charge corrections, 16 runs: 2 to 4 s each on 4 vCPUs, summing to 40 s.", "Its runs, timed or not, include those on the perfect crystal, and the semilocal search for the defect's structures."]}}